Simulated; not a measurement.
{"material": "amorphous SiO₂/largely crystalline HfO₂ with an oxide layer of 75% Lu and 25% Zr", "family": "dipole layers between amorphous silica and largely crystalline hafnia", "design": {"dopant": "Lu", "codopant": "Zr", "share": 25}, "added_cations_1e14_per_cm2": {"Lu": 5.44, "Zr": 1.81}, "method": "Learned potentials made this structure. NEP89 quenched the two films, and PET-MAD relaxed them, and then, with every mass set to 25 u, melted the middle of the stack at 5000 K, held it at 3200 K for 4.5 ps, cooled it to 1400 K in 9 ps and then to 100 K, and relaxed it. r²SCAN at 500 eV (PAW, Γ point, dipole correction) then relaxed it for up to 12 steps, towards 0.12 eV/Å. Atoms tagged 0 stayed where the potentials put them, and those tagged 2 moved as one body. The undoped stacks' and crystalline oxides' values were calculated beforehand in the DFT code, with the same PAW files. A threshold shift is the vacuum step of a blank, which is the same stack with a layer of HfO₂, less this stack's.", "check_against_measurements": "This method missed its check: for six elements, differences between mean shifts were 0.32 V off, where 0.25 was allowed and predicting no change gives 0.44. That supports a large change's direction, and not its size. The other quantities are unchecked. No measured shift was compared for Lu. No measured shift was compared for Zr.", "limits": "There is no silicon channel, gate metal or fixed charge, and the layer was put at the interface by hand. The potentials have no explicit long-range electrostatics. PET-MAD's energies favour large dipoles more than r²SCAN's do, so it probably exaggerates differences between layers. The slab's free faces can set its gap. The melt's height is fixed by an assumed volume for each oxide, which the added thickness mostly repeats.", "note": "This is one small glass. Its step scatters from glass to glass by 0.6 to 1.2 V, depending on the layer, so only the mean of many is a prediction. A state's shares are as the DFT code divides it among the atoms, and another division would give other shares.", "zero_of_the_shifts": "The blank only adds HfO₂ to HfO₂, which should shift nothing, yet its vacuum step lies 0.26 ± 0.05 V from that of the stack with no layer, for an unknown cause. So the zero of these shifts is unsure by about that much, and those from the blank were mostly more negative than the measured ones. This layer's mean shift is negative from the blank and positive from the stack with no layer, so the calculation doesn't show which way it moves a threshold.", "threshold_shift_of_all_cells_V": {"mean": -0.255, "standard_error": 0.071, "cells": 127, "mean_from_the_stack_with_no_layer": 0.009}, "r2SCAN": {"vacuum_step_hafnia_less_silica_eV": -0.223, "slab_gap_eV": 4.334, "highest_filled_state_shares": {"O": 0.93, "Si": 0.0, "Hf": 0.02, "Lu": 0.04, "Zr": 0.01}, "lowest_empty_state_shares": {"O": 0.65, "Si": 0.26, "Hf": 0.04, "Lu": 0.04, "Zr": 0.01}, "threshold_shift_V": -1.326, "largest_force_left_eV_per_angstrom": 0.094, "dopants": {"Lu": {"effective_coordination_number": 4.94, "oxygen_bond_angstrom": 2.215, "share_of_its_oxygens_on_Si": 0.68, "share_of_its_oxygens_on_Hf": 0.4}, "Zr": {"effective_coordination_number": 5.04, "oxygen_bond_angstrom": 2.085, "share_of_its_oxygens_on_Si": 0.3, "share_of_its_oxygens_on_Hf": 0.6}}, "Si_O_Si_bridges": 39, "oxygens_on_one_Si": 18, "O_O_bonds": 0}, "structure_from_the_learned_potentials": {"cell_angstrom": [10.5, 10.5, 29.0], "elements": "O O Si O O O O O O O Si O O O Si Si O O Si Si O O Si Si O O Si O Si Si O Si Si Si Si Si O Si Si O Si O Si O O O O O Si O O O O O O Si O O O O O O O Si O O Si O O O O O Hf O O Hf O O O O O Hf Hf Hf O Hf O O O O Hf O O O Hf O O Hf Hf O O O O O O O Hf O O O Hf Hf Hf O O O O O O O O Hf O O O Hf Hf Hf O Hf O Hf O O Hf O O O O Hf Hf Hf O O O O Lu Lu O Zr O O O O O Zr O O Lu O Lu O Lu Lu O", "tags": "010111010010110100001001011111000111000000000101000011110111110111111000211212212211112222212211112211211212211121122121221121121222211211221221111111111111111111111", "positions_angstrom": [[8.918, 8.432, 8.351], [3.933, 1.235, 12.441], [9.775, 1.052, 7.118], [8.184, 10.112, 10.128], [0.21, 8.846, 10.189], [5.968, 0.3, 11.148], [4.837, 8.443, 7.949], [0.615, 2.913, 17.881], [6.283, 1.078, 8.565], [0.777, 1.049, 6.53], [6.89, 6.702, 14.558], [5.702, 6.305, 5.521], [0.579, 0.723, 11.308], [4.673, 6.514, 9.881], [7.134, 6.383, 6.393], [1.37, 9.486, 13.648], [3.78, 4.45, 5.266], [2.109, 9.531, 5.406], [1.842, 8.138, 6.247], [5.511, 2.351, 7.92], [4.642, 9.1, 12.849], [2.535, 3.349, 7.22], [4.111, 5.93, 5.917], [8.652, 3.561, 10.446], [6.579, 3.515, 7.697], [1.941, 8.846, 12.237], [0.316, 1.584, 10.005], [2.113, 7.038, 10.336], [1.771, 8.618, 10.616], [9.086, 8.732, 9.932], [4.159, 5.885, 7.541], [8.142, 3.76, 7.419], [2.794, 3.078, 8.789], [1.855, 4.046, 14.848], [3.264, 5.913, 10.503], [10.107, 3.62, 16.82], [8.94, 2.442, 6.818], [2.239, 0.499, 6.104], [9.228, 8.556, 6.761], [8.087, 7.658, 5.991], [5.133, 6.892, 8.384], [8.111, 5.044, 6.394], [3.501, 2.99, 5.955], [4.367, 2.756, 8.988], [4.866, 2.257, 6.445], [10.132, 2.924, 10.695], [2.849, 6.98, 5.598], [8.469, 4.847, 11.4], [3.508, 9.333, 8.279], [3.264, 0.193, 7.385], [6.653, 6.576, 7.936], [2.259, 8.384, 7.816], [8.48, 7.515, 10.848], [2.712, 5.436, 14.854], [3.54, 5.582, 12.052], [5.128, 0.104, 12.53], [0.204, 7.961, 6.304], [2.764, 4.412, 9.866], [7.617, 2.28, 10.53], [7.123, 6.403, 12.973], [5.367, 6.21, 14.894], [10.27, 9.783, 13.688], [8.663, 4.085, 8.93], [7.049, 0.798, 10.069], [2.987, 9.491, 9.844], [2.812, 3.074, 15.772], [8.503, 6.369, 12.053], [1.771, 2.036, 9.401], [9.678, 6.712, 13.084], [9.102, 10.183, 6.509], [2.8, 1.732, 5.173], [9.939, 0.973, 8.738], [10.339, 7.995, 23.4], [4.864, 10.436, 20.094], [5.158, 2.783, 19.956], [6.838, 2.747, 23.403], [1.652, 5.13, 20.091], [1.592, 4.04, 23.775], [3.339, 1.272, 22.013], [5.2, 7.899, 19.974], [10.337, 9.247, 21.817], [3.339, 2.746, 23.401], [5.064, 1.258, 18.538], [1.613, 1.256, 18.704], [1.62, 3.282, 13.385], [8.521, 6.597, 17.578], [8.589, 1.602, 23.827], [3.339, 6.523, 22.015], [6.84, 6.522, 22.015], [8.587, 9.29, 23.775], [8.589, 5.41, 22.302], [3.32, 2.255, 18.315], [10.34, 6.524, 22.011], [1.588, 1.6, 23.825], [4.56, 4.416, 15.664], [3.576, 7.529, 18.123], [8.478, 10.387, 20.088], [10.452, 4.004, 19.731], [3.339, 7.996, 23.402], [5.088, 1.6, 23.826], [1.58, 10.374, 20.243], [6.652, 10.239, 18.241], [10.338, 1.273, 22.014], [8.716, 2.134, 13.679], [4.421, 3.399, 13.873], [5.089, 6.85, 23.827], [5.186, 6.377, 18.525], [6.838, 9.246, 21.818], [10.338, 3.997, 21.82], [6.599, 7.776, 17.631], [6.922, 8.914, 19.7], [8.398, 1.056, 18.117], [6.84, 7.995, 23.402], [10.346, 0.146, 18.226], [8.682, 7.885, 19.292], [5.084, 4.041, 23.776], [8.585, 4.042, 23.777], [2.904, 10.143, 18.052], [6.839, 1.273, 22.015], [7.149, 8.328, 14.788], [8.591, 6.85, 23.827], [5.089, 0.16, 22.302], [8.689, 5.056, 20.253], [9.716, 4.908, 17.772], [3.338, 3.996, 21.817], [3.375, 3.852, 19.671], [7.072, 3.761, 19.653], [1.587, 0.16, 22.3], [4.948, 5.262, 20.185], [5.088, 5.41, 22.303], [5.088, 9.29, 23.775], [8.587, 0.161, 22.302], [6.838, 3.995, 21.819], [1.36, 8.145, 19.063], [3.309, 8.922, 19.68], [1.587, 9.291, 23.773], [1.575, 2.605, 20.157], [6.949, 5.268, 18.293], [3.339, 9.245, 21.818], [10.339, 2.746, 23.403], [10.313, 9.169, 19.678], [1.588, 5.41, 22.303], [1.587, 6.85, 23.827], [10.011, 7.719, 16.747], [8.945, 2.531, 16.557], [8.859, 2.604, 19.481], [3.384, 3.346, 12.157], [9.484, 8.028, 14.712], [1.691, 8.269, 14.701], [7.378, 1.867, 15.023], [4.133, 4.809, 17.703], [8.038, 6.172, 15.593], [1.951, 0.419, 14.161], [7.841, 0.246, 16.158], [0.351, 4.112, 15.478], [6.017, 9.434, 16.224], [5.0, 0.733, 16.483], [4.222, 8.633, 15.692], [3.725, 7.466, 13.864], [6.776, 2.284, 18.195], [0.13, 1.548, 13.178], [5.913, 0.638, 13.942], [3.841, 1.413, 14.733], [2.138, 8.395, 16.9], [6.21, 3.364, 15.689]]}, "structure_after_r2SCAN": {"cell_angstrom": [10.5, 10.5, 29.0], "elements": "O O Si O O O O O O O Si O O O Si Si O O Si Si O O Si Si O O Si O Si Si O Si Si Si Si Si O Si Si O Si O Si O O O O O Si O O O O O O Si O O O O O O O Si O O Si O O O O O Hf O O Hf O O O O O Hf Hf Hf O Hf O O O O Hf O O O Hf O O Hf Hf O O O O O O O Hf O O O Hf Hf Hf O O O O O O O O Hf O O O Hf Hf Hf O Hf O Hf O O Hf O O O O Hf Hf Hf O O O O Lu Lu O Zr O O O O O Zr O O Lu O Lu O Lu Lu O", "tags": "010111010010110100001001011111000111000000000101000011110111110111111000211212212211112222212211112211211212211121122121221121121222211211221221111111111111111111111", "positions_angstrom": [[8.918, 8.432, 8.351], [3.775, 0.977, 12.222], [9.775, 1.052, 7.118], [8.208, 10.11, 10.128], [0.194, 8.796, 10.138], [5.905, 0.191, 10.998], [4.837, 8.443, 7.949], [0.485, 2.654, 17.447], [6.283, 1.078, 8.565], [0.777, 1.049, 6.53], [6.744, 6.549, 14.311], [5.702, 6.305, 5.521], [0.597, 0.632, 11.249], [4.68, 6.493, 9.871], [7.134, 6.383, 6.393], [1.152, 9.41, 13.515], [3.78, 4.45, 5.266], [2.109, 9.531, 5.406], [1.842, 8.138, 6.247], [5.511, 2.351, 7.92], [4.563, 8.838, 12.504], [2.535, 3.349, 7.22], [4.111, 5.93, 5.917], [8.635, 3.507, 10.43], [6.579, 3.515, 7.697], [1.866, 8.77, 12.177], [0.326, 1.542, 9.996], [2.118, 7.024, 10.271], [1.751, 8.596, 10.557], [9.071, 8.712, 9.924], [4.159, 5.885, 7.541], [8.142, 3.76, 7.419], [2.794, 3.078, 8.789], [1.743, 3.901, 14.508], [3.256, 5.893, 10.451], [9.96, 3.358, 16.412], [8.94, 2.442, 6.818], [2.239, 0.499, 6.104], [9.228, 8.556, 6.761], [8.087, 7.658, 5.991], [5.133, 6.892, 8.384], [8.111, 5.044, 6.394], [3.501, 2.99, 5.955], [4.367, 2.756, 8.988], [4.866, 2.257, 6.445], [10.099, 2.84, 10.701], [2.849, 6.98, 5.598], [8.491, 4.792, 11.365], [3.508, 9.333, 8.279], [3.264, 0.193, 7.385], [6.653, 6.576, 7.936], [2.259, 8.384, 7.816], [8.423, 7.47, 10.751], [2.526, 5.318, 14.59], [3.504, 5.477, 11.969], [4.992, -0.133, 12.305], [0.204, 7.961, 6.304], [2.731, 4.44, 9.758], [7.569, 2.258, 10.488], [6.975, 6.268, 12.731], [5.226, 6.048, 14.654], [10.067, 9.759, 13.475], [8.663, 4.085, 8.93], [7.042, 0.761, 10.04], [2.964, 9.496, 9.826], [2.694, 2.934, 15.434], [8.42, 6.326, 11.949], [1.79, 2.042, 9.435], [9.535, 6.732, 13.009], [9.102, 10.183, 6.509], [2.8, 1.732, 5.173], [9.939, 0.973, 8.738], [10.171, 7.756, 22.98], [4.702, 10.189, 19.696], [5.016, 2.566, 19.559], [6.671, 2.508, 22.982], [1.496, 4.888, 19.658], [1.424, 3.802, 23.354], [3.171, 1.033, 21.593], [5.028, 7.657, 19.608], [10.169, 9.008, 21.396], [3.171, 2.507, 22.98], [4.928, 1.049, 18.187], [1.45, 1.001, 18.298], [1.594, 3.163, 13.029], [8.351, 6.327, 17.342], [8.421, 1.363, 23.407], [3.171, 6.284, 21.595], [6.672, 6.283, 21.594], [8.419, 9.052, 23.354], [8.421, 5.171, 21.882], [3.165, 1.999, 17.942], [10.172, 6.286, 21.591], [1.42, 1.361, 23.405], [4.462, 4.235, 15.342], [3.4, 7.275, 17.755], [8.319, 10.157, 19.665], [10.313, 3.75, 19.313], [3.171, 7.757, 22.982], [4.92, 1.361, 23.406], [1.399, 10.135, 19.834], [6.475, 10.014, 17.858], [10.17, 1.034, 21.594], [8.473, 1.998, 13.322], [4.36, 3.19, 13.576], [4.922, 6.611, 23.406], [5.018, 6.158, 18.152], [6.67, 9.007, 21.398], [10.17, 3.758, 21.4], [6.455, 7.553, 17.312], [6.739, 8.677, 19.31], [8.257, 0.787, 17.744], [6.672, 7.756, 22.981], [10.2, -0.129, 17.798], [8.491, 7.628, 19.017], [4.917, 3.802, 23.355], [8.417, 3.803, 23.356], [2.696, 9.869, 17.658], [6.671, 1.034, 21.595], [6.968, 8.175, 14.501], [8.423, 6.611, 23.407], [4.921, -0.079, 21.882], [8.546, 4.842, 19.798], [9.591, 4.658, 17.338], [3.171, 3.757, 21.397], [3.208, 3.623, 19.255], [6.934, 3.51, 19.248], [1.42, -0.079, 21.879], [4.765, 5.035, 19.788], [4.921, 5.171, 21.882], [4.92, 9.051, 23.355], [8.419, -0.078, 21.882], [6.67, 3.756, 21.399], [1.206, 7.846, 18.804], [3.154, 8.676, 19.304], [1.419, 9.052, 23.353], [1.395, 2.354, 19.748], [6.768, 5.015, 17.903], [3.171, 9.006, 21.397], [10.171, 2.507, 22.982], [10.138, 8.906, 19.274], [1.42, 5.172, 21.882], [1.42, 6.611, 23.407], [9.855, 7.562, 16.595], [8.803, 2.27, 16.163], [8.731, 2.367, 19.074], [3.375, 3.136, 11.861], [9.262, 8.058, 14.602], [1.381, 8.158, 14.528], [7.207, 1.68, 14.72], [3.97, 4.572, 17.345], [7.891, 6.038, 15.348], [1.746, 0.317, 14.066], [7.72, -0.004, 15.79], [0.187, 3.775, 15.024], [5.826, 9.25, 15.888], [4.868, 0.574, 16.154], [4.05, 8.478, 15.345], [3.513, 7.301, 13.605], [6.653, 2.038, 17.812], [-0.024, 1.525, 13.055], [5.748, 0.383, 13.718], [3.67, 1.22, 14.476], [1.825, 8.099, 16.658], [6.109, 3.215, 15.414]]}, "run_times": ["melt and quench of 2 cells with the learned potential PET-MAD, 64 runs (165 atoms): 2,137 to 4,841 s each on 4 vCPUs (AMD EPYC, Intel Xeon).", "r²SCAN relaxation, 127 runs (165 atoms): 140 to 736 s each on 16 vCPUs (AMD EPYC, Intel Xeon).", "HSE06 single point, 4 runs (165 atoms): 404 to 910 s each on 16 vCPUs (AMD EPYC, Intel Xeon)."]}